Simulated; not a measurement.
{"formula": "KNa7Pb2O7", "space_group": "P2_1/c", "property": "electric field gradients and quadrupole couplings", "method": {"name": "r²SCAN", "program": "dft", "known_error": "In our tests on 74 crystals, 83 quadrupole couplings of various elements lay typically 10% from the measured ones, and within 25% four times in five, though small ones can be far off."}, "notes": ["The gradients are for atoms at rest. Vzz is the tensor's principal value of largest size. A coupling is the size of eQVzz/h, for the isotope's tabulated quadrupole moment Q (Stone, IAEA, INDC(NDS)-0833, 2021). A site's number counts its element's sites in the structure's order.", "Spin–orbit coupling is left out, which can move the gradients at and beside Pb. In our tests it moved some heavy elements' by next to nothing, and Bi's in Bi₂Se₃ by over half.", "We haven't compared a gradient at Pb1 and Pb2 with measurement, so the known error doesn't cover it.", "The remaining notes are on the crystal's structure and ground state.", "The gap in r²SCAN is typically 20 to 30% too narrow, by our tests."], "caution": "Some of these results are doubtful; see the notes after them.", "structure": {"cell": {"a": 17.522, "b": 5.929, "c": 10.601, "beta": 90.34}, "sites": [["K", "4e", 0.0362, 0.0178, 0.3605], ["Na", "4e", 0.0793, 0.0586, 0.0703], ["Na", "4e", 0.2059, 0.0978, 0.4092], ["Na", "4e", 0.2461, 0.6432, 0.542], ["Na", "4e", 0.3055, 0.1799, 0.6672], ["Na", "4e", 0.3218, 0.7148, 0.7944], ["Na", "4e", 0.3641, 0.1662, 0.9209], ["Na", "4e", 0.4711, 0.1696, 0.1865], ["Pb", "4e", 0.1425, 0.5664, 0.2492], ["Pb", "4e", 0.4225, 0.686, 0.0593], ["O", "4e", 0.0469, 0.516, 0.3611], ["O", "4e", 0.1182, 0.0654, 0.5717], ["O", "4e", 0.1665, 0.5916, 0.7215], ["O", "4e", 0.2401, 0.0449, 0.8452], ["O", "4e", 0.3191, 0.5287, 0.9852], ["O", "4e", 0.3613, 0.5117, 0.6191], ["O", "4e", 0.4165, 0.5123, 0.242]], "relaxed_in": "r²SCAN", "starting_structure": "a calculated one from the Materials Project"}, "values": {"sites": {"K": {"Vzz_1e21_V_per_m2": -1.88, "asymmetry": 0.44, "isotope": "39K", "quadrupole_coupling_size_MHz": 2.75, "highest_NQR_line_MHz": 1.42}, "Na1": {"Vzz_1e21_V_per_m2": -1.16, "asymmetry": 0.81, "Vzz_axis": "at 25° to its shortest bond (to O)", "isotope": "23Na", "quadrupole_coupling_size_MHz": 2.93, "highest_NQR_line_MHz": 1.62}, "Na2": {"Vzz_1e21_V_per_m2": -0.59, "asymmetry": 0.69, "Vzz_axis": "at 78° to its shortest bond (to O)", "isotope": "23Na", "quadrupole_coupling_size_MHz": 1.48, "highest_NQR_line_MHz": 0.798}, "Na3": {"Vzz_1e21_V_per_m2": 0.94, "asymmetry": 0.95, "Vzz_axis": "at 53° to its shortest bond (to O)", "isotope": "23Na", "quadrupole_coupling_size_MHz": 2.37, "highest_NQR_line_MHz": 1.35}, "Na4": {"Vzz_1e21_V_per_m2": 1.36, "asymmetry": 0.69, "Vzz_axis": "at 83° to its shortest bond (to O)", "isotope": "23Na", "quadrupole_coupling_size_MHz": 3.41, "highest_NQR_line_MHz": 1.83}, "Na5": {"Vzz_1e21_V_per_m2": 1.52, "asymmetry": 0.66, "Vzz_axis": "at 69° to its shortest bond (to O)", "isotope": "23Na", "quadrupole_coupling_size_MHz": 3.81, "highest_NQR_line_MHz": 2.04}, "Na6": {"Vzz_1e21_V_per_m2": 1.5, "asymmetry": 0.97, "isotope": "23Na", "quadrupole_coupling_size_MHz": 3.77, "highest_NQR_line_MHz": 2.16}, "Na7": {"Vzz_1e21_V_per_m2": 2.67, "asymmetry": 0.72, "Vzz_axis": "at 81° to its shortest bond (to O)", "isotope": "23Na", "quadrupole_coupling_size_MHz": 6.7, "highest_NQR_line_MHz": 3.63}, "Pb1": {"Vzz_1e21_V_per_m2": 9.94, "asymmetry": 0.36}, "Pb2": {"Vzz_1e21_V_per_m2": -33.6, "asymmetry": 0.09}, "O1": {"Vzz_1e21_V_per_m2": 12.3, "asymmetry": 0.09, "isotope": "17O", "quadrupole_coupling_size_MHz": 7.62, "highest_NQR_line_MHz": 2.28}, "O2": {"Vzz_1e21_V_per_m2": 12.3, "asymmetry": 0.02, "isotope": "17O", "quadrupole_coupling_size_MHz": 7.64, "highest_NQR_line_MHz": 2.29}, "O3": {"Vzz_1e21_V_per_m2": 11.5, "asymmetry": 0.02, "isotope": "17O", "quadrupole_coupling_size_MHz": 7.11, "highest_NQR_line_MHz": 2.13}, "O4": {"Vzz_1e21_V_per_m2": 11.8, "asymmetry": 0.07, "isotope": "17O", "quadrupole_coupling_size_MHz": 7.28, "highest_NQR_line_MHz": 2.18}, "O5": {"Vzz_1e21_V_per_m2": 5.89, "asymmetry": 0.27, "isotope": "17O", "quadrupole_coupling_size_MHz": 3.64, "highest_NQR_line_MHz": 1.08}, "O6": {"Vzz_1e21_V_per_m2": 5.04, "asymmetry": 0.19, "isotope": "17O", "quadrupole_coupling_size_MHz": 3.12, "highest_NQR_line_MHz": 0.929}, "O7": {"Vzz_1e21_V_per_m2": 6.33, "asymmetry": 0.06, "isotope": "17O", "quadrupole_coupling_size_MHz": 3.92, "highest_NQR_line_MHz": 1.17}}}, "ground_state": {"method": "r²SCAN", "program": "dft", "energy_above_hull_meV_per_atom": 2, "magnetic_order": "none"}, "notes_on_the_results": {"notes": ["Where the asymmetry is near 1, Vzz's sign and axis say little."]}, "run_times": {"this_property": ["r²SCAN single point with electric field gradients (68 atoms, 40 k-points): 54 s on 16 vCPUs (Intel Xeon)."]}}